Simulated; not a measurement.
{"formula": "CaNi5Si2", "space_group": "Immm", "property": "optical response and colour of a metal", "method": {"name": "r²SCAN", "program": "dft", "known_error": "In our tests on 21 metals, its reflectance near 633 nm missed the measured one by 4 percentage points in the median, but by 19 to 28 in copper, TiN and AuAl₂, and in an earlier test by 38 in VN."}, "notes": ["The spectrum is that of independent particles, without local fields or spin–orbit coupling. The free electrons' damping isn't calculated, but taken as 0.1 eV. The transitions between bands are smeared by 0.1 eV, and their lifetimes, which would smooth peaks and dips, are left out.", "A reflectance is a flat surface's at normal incidence, and the colour is that of its mirror reflection in daylight. They and ε are means over polarisations. The film is free-standing and has that mean ε, and the sunlight is AM1.5G. The sphere is far smaller than the wavelength, and a value for a range is a mean over photon energy.", "The lowest plasmon is taken as the first energy at which ε₁ rises through zero with an ε₂ under 2, or under 5 if that zero is sharp. The strongest peak of energy loss can lie far higher. Over 8 eV ε₁ often grazes zero, so the plasmon can be many eV wide, and another zero could have counted. Its energy hasn't been tested against measurement."], "values": {"unscreened_plasma_energy_of_free_electrons_eV": 3.87, "least_unscreened_plasma_energy_over_polarisations_eV": 2.95, "polarisation_of_plasmon_and_onset": "along b", "lowest_plasmon_eV": 17.62, "interband_onset_eV": null, "reflectance_percent": {"450 nm": 53, "550 nm": 60, "633 nm": 63, "650 nm": 63}, "permittivity_at_633_nm": {"ε1": -8.3, "ε2": 18}, "interband_ε2": {"0.5 eV": 74, "0.75 eV": 56, "1 eV": 42, "1.25 eV": 31, "1.5 eV": 26, "2 eV": 17, "3 eV": 8.9, "5 eV": 5.6}, "plasmonic_quality_−ε1/ε2_at_633_nm": 0.46, "colour_CIELAB": {"L*": 82, "a*": 1, "b*": 6, "C*": 6}, "sunlight_absorbed_by_an_opaque_piece_percent": 37, "daylight_through_a_10_nm_film_percent": 29, "width_of_hyperbolic_range_eV": 0.0, "absorption_of_a_small_sphere_in_water_um2_per_um3": {"400 to 700 nm": 21, "700 to 1350 nm": 4.7}, "mean_interband_ε2_from_800_to_2500_nm": 44}, "structure": {"cell": {"a": 3.55, "b": 6.529, "c": 9.133}, "sites": [["Ca", "2a", 0, 0, 0], ["Ni", "2d", 0.5, 0, 0.5], ["Ni", "8l", 0, 0.1876, 0.3489], ["Si", "4j", 0.5, 0, 0.257]], "relaxed_in": "r²SCAN", "starting_structure": "a calculated one from the Alexandria database"}, "ground_state": {"method": "r²SCAN", "program": "dft", "energy_above_hull_meV_per_atom": 34, "magnetic_order": "none"}, "notes_on_the_results": {"notes": ["The free electrons' plasma energy is 3.87 eV (3.3 along a, 5.0 along b and 3.0 along c). The plasmon is given for light polarised along b, where the crystal conducts best. That polarisation's ε₁ first rises through zero at 4.77 eV, but with an ε₂ of 5.0 that is too damped to count as a plasmon. With such a loss a zero counts only if its width is under a fifth of its energy, and this one's width is 1.91 eV. The lowest zero that is sharp, or has little loss, is the plasmon at 17.62 eV.", "Up to 8 eV, the mean ε₂ of the transitions between bands has a local peak of 75 at 0.5 eV. For light polarised along b, the ε₂ of the transitions between bands is already over 1 at 0.3 eV, the lowest energy that is looked at, so no onset is given. A clear window, in which it stays under 1 just above the plasmon, is looked for only where the plasmon lies under 5 eV.", "At 633 nm, depending on the polarisation, it reflects 59% along a, 67% along b and 62% along c, a contrast of 9 points by the unrounded values.", "The absorption of a small sphere of it in water has no strong, clear peak between 0.5 and 5 eV, but rises to 64 μm² per μm³ by 5 eV. The sphere's plasmon needs ε₁ near −3.5 and a small ε₂.", "From 6.10 eV to 8 eV, the highest that is looked at, ε₁ is negative for one polarisation and positive for another, and that is the widest of several such stretches. But to count as hyperbolic it has to be larger in size than ε₂ in both, and no such range is 0.05 eV wide. Within that stretch it comes nearest at 7.38 eV, where ε is −0.12 + 4.1i along a, −0.78 + 5.0i along b and 0.79 + 5.0i along c."]}, "run_times": {"this_property": ["r²SCAN single point with independent-particle optics (8 atoms, 540 k-points, 64 empty bands, k·p interpolation between the k-points): 25 min on 4 vCPUs (AMD EPYC)."]}}